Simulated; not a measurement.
{"formula": "Pt2MnAl", "space_group": "P4/mmm", "property": "optical response and colour of a metal", "method": {"name": "r²SCAN", "program": "dft", "known_error": "In our tests on 21 metals, its reflectance near 633 nm missed the measured one by 4 percentage points in the median, but by 19 to 28 in copper, TiN and AuAl₂, and in an earlier test by 38 in VN."}, "notes": ["The spectrum is that of independent particles, without local fields or spin–orbit coupling. The free electrons' damping isn't calculated, but taken as 0.1 eV. The transitions between bands are smeared by 0.1 eV, and their lifetimes, which would smooth peaks and dips, are left out.", "A reflectance is a flat surface's at normal incidence, and the colour is that of its mirror reflection in daylight. They and ε are means over polarisations. The film is free-standing and has that mean ε, and the sunlight is AM1.5G. The sphere is far smaller than the wavelength, and a value for a range is a mean over photon energy. The dip is the lowest clear local minimum from 390 to 750 nm, and its place is only rough.", "These are the figures of the magnetic order that is given, and can change much with that order. The plasma energy and colour can be far off if the moments are false.", "The lowest plasmon is taken as the first energy at which ε₁ rises through zero with an ε₂ under 2, or under 5 if that zero is sharp. The strongest peak of energy loss can lie far higher. Over 8 eV ε₁ often grazes zero, so the plasmon can be many eV wide, and another zero could have counted. Its energy hasn't been tested against measurement.", "The remaining notes are on the crystal's structure and ground state.", "r²SCAN can give a metal moments that are too large, or that the real one lacks, and can choose the wrong order."], "structure": {"cell": {"a": 2.845, "c": 7.172}, "sites": [["Pt", "2g", 0, 0, 0.2649], ["Mn", "1c", 0.5, 0.5, 0], ["Al", "1d", 0.5, 0.5, 0.5]], "relaxed_in": "r²SCAN", "starting_structure": "a calculated one from the Alexandria database"}, "values": {"unscreened_plasma_energy_of_free_electrons_eV": 3.76, "least_unscreened_plasma_energy_over_polarisations_eV": 3.51, "polarisation_of_plasmon_and_onset": "none, as they are those of the mean ε", "lowest_plasmon_eV": 16.84, "interband_onset_eV": null, "reflectance_percent": {"450 nm": 53, "550 nm": 54, "633 nm": 58, "650 nm": 59}, "permittivity_at_633_nm": {"ε1": -1.2, "ε2": 23}, "dip_in_reflectance": {"wavelength_nm": 420, "reflectance_percent": 53}, "interband_ε2": {"0.5 eV": 20, "0.75 eV": 42, "1 eV": 49, "1.25 eV": 46, "1.5 eV": 36, "2 eV": 22, "3 eV": 19, "5 eV": 7.0}, "plasmonic_quality_−ε1/ε2_at_633_nm": 0.05, "colour_CIELAB": {"L*": 79, "a*": 2, "b*": 2, "C*": 3}, "sunlight_absorbed_by_an_opaque_piece_percent": 41, "daylight_through_a_10_nm_film_percent": 22, "width_of_hyperbolic_range_eV": 0.0, "absorption_of_a_small_sphere_in_water_um2_per_um3": {"400 to 700 nm": 13, "700 to 1350 nm": 3.7}, "mean_interband_ε2_from_800_to_2500_nm": 41}, "ground_state": {"method": "r²SCAN", "program": "dft", "energy_above_hull_meV_per_atom": 4, "magnetic_order": "antiferromagnetic"}, "notes_on_the_results": {"notes": ["The free electrons' plasma energy is 3.76 eV (3.9 across c and 3.5 along c). The mean ε₁ first rises through zero at 0.49 eV, but with an ε₂ of 31 that is too damped to count as a plasmon. The lowest zero that is sharp, or has little loss, is the plasmon at 16.84 eV.", "Up to 8 eV, the mean ε₂ of the transitions between bands has a local peak of 49 at 1.0 eV. It is already over 1 at 0.3 eV, the lowest energy that is looked at, so no onset is given. A clear window, in which it stays under 1 just above the plasmon, is looked for only where the plasmon lies under 5 eV.", "At 633 nm, by axis, ε is 4.2 + 24i across c and −12 + 20i along c. Depending on the polarisation, it reflects 54% across c and 67% along c, a contrast of 14 points by the unrounded values.", "The absorption of a small sphere of it in water has no strong, clear peak between 0.5 and 5 eV, but rises to 74 μm² per μm³ by 5 eV. The sphere's plasmon needs ε₁ near −3.5 and a small ε₂.", "From 1.18 eV to 2.94 eV, ε₁ is negative for one polarisation and positive for another, and that is the widest of several such stretches. But to count as hyperbolic it has to be larger in size than ε₂ in both, and no such range is 0.05 eV wide. Within that stretch it comes nearest at 1.37 eV, where ε is 8.5 + 30i across c and −19 + 66i along c."]}, "run_times": {"this_property": ["r²SCAN single point with independent-particle optics (8 atoms, 800 k-points, 400-point k-mesh for the optics, 122 bands, k·p interpolation between the k-points, spin-polarised): 2.7 min on 4 vCPUs (AMD EPYC)."]}}